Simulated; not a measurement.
{"formula": "SrPtSbO6", "space_group": "P312", "property": "surface energy and work function", "of": {"face": "(1 0 -1 1)", "terminations": ["O, with O at 0.13 Å and Pt at 0.58 Å beneath it as cut", "O, with O at 0.11 Å and Sb at 0.57 Å beneath it as cut"]}, "method": {"name": "r²SCAN on a slab", "program": "dft", "known_error": "In our r²SCAN tests on four faces of Fe and Ni, work functions were 0.25 to 1.0 eV too low, and Fe's mean surface energy matched measurement; other magnets' are untested."}, "notes": ["The slab was started in the crystal's magnetic order, and no other was tried at the face.", "The surface stress is rough: in our test on one face of a metal, it went from 0.8 to 1.9 N/m with the mesh and the thickness.", "The cut breaks 5.4 Sr–O (2.53 Å), 2.7 Pt–O (1.98 Å) and 2.7 Sb–O (2.00 Å) bonds per nm², for the two new faces together.", "The slab's two sides differ, so its energy and stress are their means, and any pair of numbers is in the order of the terminations.", "The slab is bare and stoichiometric. A learned potential (PET-OMat) chose its cut and starting positions, from which r²SCAN relaxed it, with its middle held. A reconstruction may have been missed, and no other thickness was tried.", "The values leave out spin–orbit coupling.", "The remaining notes are on the crystal's structure and ground state.", "Without a U, r²SCAN can turn an insulating oxide or halide with moments into a metal.", "r²SCAN can give a metal moments that are too large, or that the real one lacks, and can choose the wrong order."], "caution": "The crystal's structure or ground state is in some doubt; see the notes after the results.", "structure": {"cell": {"a": 5.263, "c": 5.395}, "sites": [["Sr", "1a", 0, 0, 0], ["Pt", "1d", "1/3", "2/3", 0.5], ["Sb", "1f", "2/3", "1/3", 0.5], ["O", "6l", 0.0024, 0.3713, 0.2982]], "relaxed_in": "r²SCAN", "starting_structure": "a calculated one from the Alexandria database", "slab": {"atoms": 27, "thickness_A": 10.4, "surface_cell": {"a": 5.26, "b": 7.54, "gamma": 69.6}}}, "values": {"mean_surface_energy_J_per_m2": 0.93, "work_function_eV": [5.92, 6.33], "mean_tensile_surface_stress_averaged_over_directions_N_per_m": 0.4, "outer_atoms_move_out_from_slab_middle_A": [{"O": -0.03}, {"O": -0.07}]}, "ground_state": {"method": "r²SCAN", "program": "dft", "energy_above_hull_meV_per_atom": 51, "magnetic_order": "ferromagnetic"}, "notes_on_the_results": {"notes": ["The remaining notes are on the crystal's structure and ground state.", "The Pt ions lie on a symmetry axis and, by a rough count from the net moment, may have their d level partly filled. Uniform strains that split it led to no clearly lower state, but no run started from a Jahn–Teller distortion that alternates from ion to ion. So r²SCAN could have missed a gap that needs such a distortion, or an order of the orbitals or charges."]}, "run_times": {"this_property": ["The learned potential PET-OMat, first guess at the structure, which DFT may not use (9 atoms): 10 s on 4 vCPUs (AMD EPYC).", "The learned potential PET-OMat, screening and relaxations of candidate slabs, 3 runs (at most 96 atoms): from 97 s (1 face) to 6.6 min (12 faces) on 16 vCPUs (AMD EPYC), summing to 10 min.", "r²SCAN relaxation in a fixed cell, 4 runs (spin-polarised, cell with vacuum): from 72 s (36 atoms, 28 k-points, 7 steps) to 3.6 min (27 atoms, 35 k-points, 6 steps) on 16 vCPUs, summing to 9.2 min.", "r²SCAN single point, 8 runs (spin-polarised): from 2.0 min (18 atoms, 990 k-points) to 4.6 min (27 atoms, 88 k-points, cell with vacuum) on 16 vCPUs, summing to 24 min.", "r²SCAN single point with band energies (36 atoms, 66 k-points, bands at 18 k-points, spin-polarised, cell with vacuum): 2.4 min on 16 vCPUs (AMD EPYC).", "Together these used 12 vCPU-hours.", "These runs were for 4 cuts of its faces together."]}}